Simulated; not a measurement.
{"formula": "ZnInGaO4", "space_group": "R3m", "property": "Seebeck coefficient against doping and temperature", "of": {"carriers": "holes"}, "method": {"name": "Boltzmann equation at a constant relaxation time, on HSE06's bands with spin–orbit coupling, as our own script fitted them to its levels and r²SCAN's", "program": "The DFT code and BoltzTraP2 26.3.1", "known_error": "In our only tests with gaps over 1 eV in r²SCAN, on three oxides and TiCoSb, whose gaps reach 2.2 eV, it fell short of all 14 measured coefficients, typically by a third. Our checks add no k-points between the lines that a note describes, so a value can occasionally be off by several times what they show, above all where many bands cross near an edge, as in a supercell."}, "notes": ["Each mass is that of one parabolic band with as many holes and the same conductivity or Seebeck coefficient.", "While one sign of carrier conducts, the coefficient depends on how the relaxation time changes with energy, and not on its length. The second set of values has scattering in proportion to the density of states, which in doped crystals missed measurements by more, nearly always falling short, and sometimes had the wrong sign.", "Doping only moves the Fermi level in the static crystal's bands, which is crude at 10²¹ per cm³. Phonon drag and polarons are left out, and whether the crystal can be so doped or so heated isn't calculated.", "The remaining notes are on the crystal's structure and ground state.", "The gap of an oxide of Zn, Cd, In or tetravalent Sn in r²SCAN is often half the real one."], "caution": "Some of these results are doubtful; see the notes after them.", "structure": {"cell": {"a": 3.311, "c": 25.763}, "sites": [["Zn", "3a", 0, 0, 0], ["In", "3a", 0, 0, 0.2157], ["Ga", "3a", 0, 0, 0.4316], ["O", "3a", 0, 0, 0.0978], ["O", "3a", 0, 0, 0.3553], ["O", "3a", 0, 0, 0.5074], ["O", "3a", 0, 0, 0.9235]], "relaxed_in": "r²SCAN", "starting_structure": "a calculated one from the Materials Project"}, "values": {"net_doping_per_cm3": [1e+18, 1e+19, 1e+20, 1e+21], "seebeck_coefficient_microvolt_per_K": {"300 K": [680, 481, 285, 99], "600 K": [761, 563, 366, 179], "900 K": [826, 627, 430, 240]}, "seebeck_coefficient_with_scattering_by_density_of_states_microvolt_per_K": {"300 K": [649, 451, 257, 80], "600 K": [716, 518, 320, 125], "900 K": [762, 564, 365, 170]}, "seebeck_coefficient_by_axis_microvolt_per_K": {"a": {"300 K": [679, 480, 284, 97], "600 K": [750, 552, 354, 163], "900 K": [805, 606, 409, 217]}, "c": {"300 K": [null, null, null, 258], "600 K": [1024, 826, 625, 409], "900 K": [991, 792, 593, 383]}}, "conductivity_over_relaxation_time_1e18_per_ohm_m_s": {"300 K": [0.011, 0.11, 1.0, 9.9], "600 K": [0.0092, 0.092, 0.91, 8.5], "900 K": [0.0075, 0.075, 0.75, 7.0]}, "conductivity_over_relaxation_time_by_axis_1e18_per_ohm_m_s": {"a": {"300 K": [0.016, 0.16, 1.6, 15], "600 K": [0.013, 0.13, 1.3, 12], "900 K": [0.01, 0.1, 0.99, 9.0]}, "c": {"300 K": [null, null, null, 0.37], "600 K": [0.0011, 0.011, 0.12, 1.7], "900 K": [0.0025, 0.026, 0.26, 3.0]}}, "fermi_level_below_the_valence_band_top_eV": {"300 K": [-0.15, -0.09, -0.02, 0.07], "600 K": [-0.34, -0.22, -0.1, 0.04], "900 K": [-0.57, -0.39, -0.21, -0.02]}, "conductivity_mass_in_electron_masses": {"300 K": [2.7, 2.7, 2.7, 2.8], "600 K": [3.1, 3.1, 3.1, 3.3], "900 K": [3.8, 3.8, 3.8, 4.0]}, "seebeck_mass_in_electron_masses": {"300 K": [4.2, 4.2, 4.2, 3.6], "600 K": [4.0, 4.0, 4.0, 4.0], "900 K": [4.4, 4.4, 4.4, 4.5]}, "highest_power_factor_over_relaxation_time_1e10_W_per_m_K2_s": {"300 K": 12, "600 K": 27, "900 K": 41}, "doping_at_that_power_factor_per_cm3": {"300 K": 4e+20, "600 K": 1e+21, "900 K": 1e+21}, "seebeck_coefficient_at_that_power_factor_microvolt_per_K": {"300 K": 164, "600 K": 179, "900 K": 240}, "gap_of_these_bands_eV": 3.0}, "ground_state": {"method": "r²SCAN", "program": "dft", "energy_above_hull_meV_per_atom": 22, "magnetic_order": "none"}, "notes_on_the_results": {"notes": ["The bands are r²SCAN's, corrected by a fit to HSE06's own levels at 50 k-points. Near the edges the fit misses a point that is left out of it by about 2 meV, on average.", "The bands have a gap of 3.00 eV, against a gap of 1.75 eV in r²SCAN with spin–orbit coupling.", "Within 0.3 eV of their top, the valence bands have maxima at the zone-boundary point k = (0, 0, 1.5) (one valley), at Γ (one valley, 0.03 eV lower) and at a point near k = (0.41, 0.14, 0.57) (6 valleys, 0.23 eV lower). Here k is in the reciprocal axes of the conventional cell. Valleys with a barrier of under 15 meV between them count as one. Where two bands cross, the interpolation can make the crossing look like a valley.", "The sums count the calculated bands' states within 1.2 eV of the band edges, with BoltzTraP2's limit on the Fermi function's argument (fd._FD_XMAX) set to 60. For the second set, our script finds the mean squared velocity at each energy in bins of 0.005 meV, on up to eight randomly shifted k-meshes.", "BoltzTraP2 interpolated the bands from 750 k-points that symmetry leaves distinct, and misses further points near the edges by about 1 meV. The crystal's lattice planes lie up to 8.6 Å apart, so each k-point near a band edge was put on a line of 16 across the zone, at right angles to those planes. As a check, the sums were repeated with lines of half as many, and with a Fourier series that is smoother from one line to the next, each time with other random shifts. That changes the given tables of Seebeck coefficients and conductivities by 2% or less, with a coefficient's size taken as at least 86 μV/K and at most 500. The values along an axis are null wherever it conducts under 2% as well as the best, since the fit's errors of a few meV can exceed the bands' own dispersion along it.", "The values without an axis are for grains of all orientations side by side. It can conduct under 5% as well along c as it does at best, so the coefficient there is of little use.", "The highest power factor is sought among the dopings of 10¹⁷ to 10²¹ per cm³ that give the coefficient the carriers' own sign, and leave the Fermi level within 0.5 eV of the gap. At 600 and 900 K it is still rising at one of those limits."]}, "run_times": {"this_property": ["r²SCAN+SOC single point with band energies, 4 runs (7 atoms, 121 k-points): from 17 s (bands at 66 k-points) to 87 s (bands at 213 k-points) on 16 vCPUs, summing to 3.4 min.", "r²SCAN+SOC single point with band energies, 4 runs (7 atoms, 121 k-points): from 21 s (bands at 14 k-points) to 58 s (bands at 45 k-points) on 4 vCPUs, summing to 2.6 min.", "Gaussian-process model of a hybrid's correction to the bands, 3 runs: 1 to 2 s each on 4 vCPUs, summing to 5 s.", "HSE06+SOC single point with band energies, 2 runs (7 atoms, 100 k-points, light settings): 4.0 min (bands at 20 k-points) and 4.7 min (bands at 16 k-points) on 16 vCPUs (AMD EPYC).", "BoltzTraP2, band interpolation and Boltzmann transport, 3 runs (7 atoms, 12 bands): from 43 s (382 irreducible k-points) to 51 s (750 irreducible k-points) on 4 vCPUs (AMD EPYC), summing to 2.3 min.", "BoltzTraP2, band interpolation and search for valleys (7 atoms, 12 bands, 115 irreducible k-points): 13 s on 4 vCPUs (AMD EPYC).", "Together these used 3.5 vCPU-hours."]}}